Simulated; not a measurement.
{"formula": "YB12H12", "space_group": "C2/c", "property": "refractive index and optical absorption", "method": {"name": "r²SCAN by independent particles, moved to HSE06's gap, without excitons, local fields, phonons or spin–orbit coupling", "program": "dft", "known_error": "We have no test on magnets, and in our tests on 54 other crystals with direct gaps over 1.2 eV, it missed the refractive index measured below the gap by 3% on average."}, "notes": ["In a magnet one shift for all transitions is crude, and those within an ion's own shell, which colour many such crystals, are missing. Local fields would lower the index and the absorption most for light polarised perpendicular to its layers. In our tests on four layered semiconductors, that index less the one within the layers was 0.2 to 0.6 too high, so a large birefringence may be half the real one, and a small one many times too small or of the wrong sign.", "The onsets share the error of HSE06's gap. We have no test on such magnets, and in our tests on 44 magnetic insulators of 3d metals HSE06 missed the measured gap by 0.7 eV on average.", "Coordinates of k are in the reciprocal axes of the conventional cell.", "The remaining notes are on the crystal's structure and ground state.", "r²SCAN can choose the wrong magnetic order, or give one to a crystal that really has none."], "caution": "The crystal's structure or ground state is in some doubt; see the notes after the results.", "values": {"refractive_index_at_long_wavelengths": 1.93, "electronic_permittivity": 3.72, "refractive_index_at_589_nm": 2.05, "refractive_index_at_589_nm_by_polarisation": {"at 14° from c": 2.03, "at 13° from a": 2.03, "along b": 2.1}, "birefringence_at_long_wavelengths": 0.042, "birefringence_at_589_nm": 0.067, "abbe_number": null, "onset_of_direct_absorption_at_1_per_μm_eV": 1.7, "onset_above_band_gap_eV": 0.1, "onset_of_direct_absorption_at_10_per_μm_eV": 3.72, "direct_absorption_at_589_nm_per_μm": 6.4, "efficiency_of_an_ideal_solar_cell_0.5_μm_thick_by_direct_absorption_percent": 25.0}, "structure": {"cell": {"a": 6.683, "b": 12.378, "c": 12.407, "beta": 91.78}, "sites": [["Y", "4e", 0, 0.1907, 0.25], ["B", "8f", 0.0429, 0.1408, 0.8867], ["B", "8f", 0.0874, 0.0258, 0.8051], ["B", "8f", 0.0889, 0.2567, 0.805], ["B", "8f", 0.1582, 0.2119, 0.6755], ["B", "8f", 0.1615, 0.0689, 0.6742], ["B", "8f", 0.2384, 0.1407, 0.7932], ["H", "8f", 0.0761, 0.1413, -0.0187], ["H", "8f", 0.0913, 0.3576, 0.1718], ["H", "8f", 0.1545, 0.0545, 0.3486], ["H", "8f", 0.1605, 0.3378, 0.8435], ["H", "8f", 0.2239, 0.4804, 0.3779], ["H", "8f", 0.2254, 0.2392, 0.3808]], "relaxed_in": "r²SCAN", "starting_structure": "a guess, made by putting other elements into another crystal's structure, and relaxing or resizing it with learned potentials"}, "ground_state": {"method": "r²SCAN", "program": "dft", "energy_above_hull_meV_per_atom": 0, "magnetic_order": "antiferromagnetic"}, "notes_on_the_results": {"notes": ["Every transition is moved up by 0.57 eV, which makes the least direct gap 1.67 eV, as in HSE06. The band gap in HSE06 is 1.60 eV, and without phonons nothing is absorbed between the two.", "The transition across r²SCAN's least direct gap, at a point near k = (0.45, 0, −0.13), is weak: its Kane energy 2|p|²/m is 0.03 eV, as a mean over polarisations. No transition at that point up to 3.0 eV higher has a mean Kane energy of 1 eV.", "Some polarisation reaches 1 per μm at 1.67 eV, and at 1.84 eV all of them do, a spread of 0.17 eV. The first polarisation lies at 13° from a and the last at 14° from c, 89° apart.", "Up to 9 eV, the mean ε₂, smoothed by 0.1 eV, has 5 peaks, of which the lowest in energy and the most prominent are 1.1 at 2.0 eV, 1.2 at 3.8 eV, 4.4 at 6.8 eV and 4.5 at 7.3 eV.", "Light of 589 nm lies above the direct gap, so the index there is the real part of a complex one, which we haven't tested and which can change fast with the wavelength. The mean index doesn't rise from 656 nm to 486, where it is 2.11 and 2.06, so it has no Abbe number.", "Sunlight (AM1.5G) offers 25.5 mA/cm² above the band gap of 1.60 eV, of which a film 500 nm thick on a mirror, with no reflection at its front, absorbs 21.0 by direct transitions. With only the radiative loss of a perfect absorber with that gap, a film's efficiency would be 25.0%.", "The remaining notes are on the crystal's structure and ground state.", "Where a spin is spread over several atoms, as here, the gap in r²SCAN was typically about half of HSE06's in our tests."]}, "run_times": {"this_property": ["HSE06 single point with band energies (50 atoms, 18 k-points, bands at 10 k-points, spin-polarised): 1.9 min on 16 vCPUs (Intel Xeon).", "r²SCAN single point with independent-particle optics (50 atoms, 75 k-points, 192 bands, k·p interpolation between the k-points, spin-polarised): 1.7 min on 16 vCPUs (AMD EPYC).", "r²SCAN single point with independent-particle optics (50 atoms, 75 k-points, 1 k-point for the optics, 71 empty bands, spin-polarised): 70 s on 16 vCPUs (AMD EPYC).", "Together these used 76 vCPU-minutes."]}}